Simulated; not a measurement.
{"formula": "TlCa2PuBr8", "space_group": "P2/m", "property": "magnetic ground state among collinear orders", "method": {"name": "r²SCAN+U (U = 1 eV on Pu)", "program": "dft", "known_error": "Our tests don't give its error for the magnetic order of a compound of Np or Pu, and it can choose the wrong order, or give one to a crystal that really has none."}, "notes": ["The moments are spins alone, and a site's is that within a sphere whose radius is about 0.4 of its atom's shortest bond.", "The values with spin–orbit coupling rest on a further run, with no atom moved and the spins started along c. All the others leave it out. A small change in an actinide's spin doesn't show that the coupling matters little.", "The moments on plutonium are the spins alone, without the orbital moment, which opposes the spin and is usually as large or larger. The real moments on plutonium, and their order, may be quite different, or they may vanish. With five 5f electrons plutonium's real moment is about 1 μB at most, and with six it is zero, so a larger spin here doesn't mean a larger real moment."], "caution": "Some of these results are doubtful; see the notes after them.", "structure": {"cell": {"a": 6.766, "b": 8.98, "c": 7.076, "beta": 90.36}, "sites": [["Tl", "1a", 0, 0, 0], ["Ca", "2l", 0.5, 0.2457, 0.5], ["Pu", "1b", 0, 0.5, 0], ["Br", "2m", 0.2689, 0, 0.6302], ["Br", "2n", 0.2613, 0.5, 0.6625], ["Br", "4o", 0.2539, 0.2794, 0.1632]], "relaxed_in": "r²SCAN+U (U = 1 eV on Pu)", "starting_structure": "a calculated one from the Alexandria database"}, "values": {"magnetic_order": "ferromagnetic", "kind_of_order_is_decided_in_this_method": false, "net_moment_μB_per_formula_unit": 5.0, "magnetisation_T": 0.14, "site_moments_μB": {"Pu": 4.81}, "with_spin_orbit": {"sizes_of_spin_moments_μB": {"Pu": 4.65}, "net_spin_moment_μB_per_formula_unit": 4.86}, "without_it_on_the_same_k_points": {"sizes_of_spin_moments_μB": {"Pu": 4.81}, "net_spin_moment_μB_per_formula_unit": 5.0}, "list_of_orders": [{"order": "parallel spins", "energy_meV_per_magnetic_atom": 0}, {"order": "spins opposed in all of the Pu–Pu pairs at 6.77 Å, none at 7.08 Å and all at 8.98 Å", "energy_meV_per_magnetic_atom": 0.1}, {"order": "spins opposed in all of the Pu–Pu pairs at 6.77 Å, none at 7.08 Å and none at 8.98 Å", "energy_meV_per_magnetic_atom": 0.1}, {"order": "spins opposed in none of the Pu–Pu pairs at 6.77 Å, all at 7.08 Å and all at 8.98 Å", "energy_meV_per_magnetic_atom": 0.1}]}, "ground_state": {"method": "r²SCAN+U", "program": "dft", "energy_above_hull_meV_per_atom": 51}, "notes_on_the_results": {"notes": ["By their coarse meshes of k-points, the list's energies can be several meV off.", "The lowest orders that were compared lie within 1 meV per magnetic atom of each other, so in this method the crystal would order only below about 10 K, if at all, unless other pairs of spins couple more strongly.", "The magnetic order is undecided, since the lowest states are too close to rank with confidence. One of them has opposed spins and no net moment, and the values are for another.", "This is the lowest state found from eight collinear starts. The list's distances and energies, per Pu, are from rougher runs with fewer k-points, on the structure relaxed from parallel spins. With the full k-points, and relaxed only where that promised a gain, the best other state lies within 0.1 meV per Pu of it. The gap depends on the order: in r²SCAN+U and on the same k-points, another state, with opposed spins and no net moment, has a gap that is 0.06 eV wider. The list leaves out further states, from +0.2 up.", "The electrons with a U may settle in several states, and this is the lowest that a search found in this cell."]}}